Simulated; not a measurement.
{"formula": "BaTaAsO6", "space_group": "P312", "property": "elastic stiffness", "method": {"name": "r²SCAN, from the stresses under strains of about 1% with the atoms relaxed, at 0 K", "program": "dft", "known_error": "In our tests of r²SCAN on semiconductors and insulators without moments, the bulk modulus was typically 6% from the measured one (167 crystals), and the shear modulus 4%, mostly too high (57)."}, "notes": ["The constants are the independent ones, in Voigt's notation, with x along a and y in the plane of a and b.", "The first three moduli are a polycrystal's, as Hill's means of Reuss's and Voigt's bounds, and they give the sound speeds and the Debye temperature. The hydrostatic bulk modulus is a single crystal's, in the limit of zero pressure. The minimum conductivity is Cahill's estimate of what vibrations alone would carry in the same solid fully disordered, at high temperature, and isn't the crystal's.", "An elastically stable crystal can still have unstable vibrations.", "The values leave out spin–orbit coupling.", "The remaining notes are on the crystal's structure and ground state.", "In a wide-gap oxide of Ti, V, Nb, Ta, Mo or W, the gap in r²SCAN is typically 0 to 15% below the measured edge of absorption, by our tests."], "values": {"bulk_modulus_GPa": 106, "shear_modulus_GPa": 44.7, "young_modulus_GPa": 118, "poisson_ratio": 0.32, "elastically_stable": true, "elastic_constants_GPa": {"C11": 234, "C12": 117, "C13": 55.2, "C33": 119, "C44": 36.1, "C15": 18.7}, "density_g_per_cm3": 6.14, "hydrostatic_bulk_modulus_GPa": 97.1, "bulk_modulus_bounds_GPa": [97.1, 116], "shear_modulus_bounds_GPa": [39.3, 50.0], "universal_anisotropy_index": 1.6, "bulk_over_shear_modulus": 2.38, "young_moduli_along_x_y_z_GPa": [147, 147, 102], "linear_compressibilities_along_x_y_z_per_TPa": [1.79, 1.79, 6.72], "longitudinal_sound_speed_km_per_s": 5.2, "transverse_sound_speed_km_per_s": 2.7, "mean_sound_speed_km_per_s": 3.02, "debye_temperature_K": 367, "minimum_lattice_thermal_conductivity_W_per_m_K": 0.98}, "structure": {"cell": {"a": 5.161, "c": 5.735}, "sites": [["Ba", "1a", 0, 0, 0], ["Ta", "1d", "1/3", "2/3", 0.5], ["As", "1f", "2/3", "1/3", 0.5], ["O", "6l", 0.4017, 0.0203, 0.3137]], "relaxed_in": "r²SCAN", "starting_structure": "a calculated one from the Alexandria database"}, "ground_state": {"method": "r²SCAN", "program": "dft", "energy_above_hull_meV_per_atom": 70, "magnetic_order": "none"}, "run_times": {"this_property": ["r²SCAN relaxation in a fixed cell for the elastic constants, 4 runs (9 atoms, 150 k-points, 5 steps): 12 to 17 s each on 16 vCPUs (AMD EPYC), summing to 57 s.", "r²SCAN relaxation in a fixed cell for the elastic constants (9 atoms, 150 k-points, 3 steps): 10 s on 4 vCPUs (AMD EPYC).", "Together these used 16 vCPU-minutes."]}}